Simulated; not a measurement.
{"formula": "Y3GeTe2", "space_group": "C2/m", "property": "optical response and colour of a metal", "method": {"name": "r²SCAN+rVV10", "program": "dft", "known_error": "In our tests on 21 metals, its reflectance near 633 nm missed the measured one by 4 percentage points in the median, but by 19 to 28 in copper, TiN and AuAl₂, and in an earlier test by 38 in VN."}, "notes": ["The spectrum is that of independent particles, without local fields or spin–orbit coupling. The free electrons' damping isn't calculated, but taken as 0.1 eV. The transitions between bands are smeared by 0.1 eV, and their lifetimes, which would smooth peaks and dips, are left out.", "A reflectance is a flat surface's at normal incidence, and the colour is that of its mirror reflection in daylight. They and ε are means over polarisations. The film is free-standing and has that mean ε, and the sunlight is AM1.5G. The sphere is far smaller than the wavelength, and a value for a range is a mean over photon energy. The dip is the lowest clear local minimum from 390 to 750 nm, and its place is only rough.", "The lowest plasmon is taken as the first energy at which ε₁ rises through zero with an ε₂ under 2, or under 5 if that zero is sharp. The strongest peak of energy loss can lie far higher."], "caution": "The crystal's structure or ground state is in some doubt; see the notes after the results.", "values": {"unscreened_plasma_energy_of_free_electrons_eV": 3.67, "least_unscreened_plasma_energy_over_polarisations_eV": 3.34, "polarisation_of_plasmon_and_onset": "in the direction in which the crystal conducts best", "lowest_plasmon_eV": 1.11, "interband_onset_eV": null, "width_of_clear_window_above_plasmon_eV": 0.22, "reflectance_percent": {"450 nm": 33, "550 nm": 35, "633 nm": 35, "650 nm": 35}, "permittivity_at_633_nm": {"ε1": 7.7, "ε2": 9.0}, "dip_in_reflectance": {"wavelength_nm": 410, "reflectance_percent": 29}, "interband_ε2": {"0.5 eV": 1.2, "0.75 eV": 0.98, "1 eV": 1.2, "1.25 eV": 1.5, "1.5 eV": 4.0, "2 eV": 8.8, "3 eV": 6.9, "5 eV": 9.9}, "colour_CIELAB": {"L*": 65, "a*": -1, "b*": 3, "C*": 3}, "sunlight_absorbed_by_an_opaque_piece_percent": 63, "daylight_through_a_10_nm_film_percent": 43, "width_of_hyperbolic_range_eV": 0.0, "absorption_of_a_small_sphere_in_water_um2_per_um3": {"400 to 700 nm": 14, "700 to 1350 nm": 9.0}, "mean_interband_ε2_from_800_to_2500_nm": 1.5}, "structure": {"cell": {"a": 7.407, "b": 12.821, "c": 7.472, "beta": 109.29}, "sites": [["Y", "4i", 0.2793, 0, 0.7772], ["Y", "8j", 0.247, 0.3234, 0.7724], ["Ge", "4g", 0, 0.3322, 0], ["Te", "2a", 0, 0, 0], ["Te", "2d", 0, 0.5, 0.5], ["Te", "4h", 0, 0.16, 0.5]], "relaxed_in": "r²SCAN+rVV10", "starting_structure": "a guess, made by putting other elements into another crystal's structure, and relaxing or resizing it with learned potentials"}, "ground_state": {"method": "r²SCAN+rVV10", "program": "dft", "energy_above_hull_meV_per_atom": 0, "magnetic_order": "none"}, "notes_on_the_results": {"notes": ["The free electrons' plasma energy is 3.67 eV (3.8 along b, 3.8 along a and 3.3 perpendicular to the ab plane). The plasmon is given for light polarised in the direction in which the crystal conducts best. With the transitions between bands, the lowest plasmon lies at 1.11 eV, where that polarisation's ε₁ rises through zero and ε₂, with the free electrons' part, is 1.8.", "Up to 8 eV, the mean ε₂ of the transitions between bands has local peaks of 9.1 at 2.2 eV and 11 at 4.6 eV. For light polarised in the direction in which the crystal conducts best, the ε₂ of the transitions between bands is already over 1 at 0.3 eV, the lowest energy that is looked at, so no onset is given. But it falls under 1 higher up. Counting only energies below 5 eV, it stays there longest from 0.67 eV, and that stretch ends at 1.33 eV. It stays under 1 from the plasmon up to 1.33 eV, which is a clear window of 0.22 eV.", "Between 0.5 and 5 eV, a small sphere of it in water absorbs with its most prominent peak at 1.00 eV, where its cross-section for each volume is 32 μm² per μm³ and ε is −3.4 + 2.2i for the polarisation that absorbs most. By 5 eV that cross-section has risen further, to 43. The sphere's plasmon needs ε₁ near −3.5 and a small ε₂.", "From 5.31 eV to 5.83 eV, ε₁ is negative for one polarisation and positive for another, and that is the widest of several such stretches. But to count as hyperbolic it has to be larger in size than ε₂ in both, and no such range is 0.05 eV wide. Within that stretch it comes nearest at 5.56 eV, where ε is −0.90 + 8.4i along b and 0.99 + 8.6i at 16° from c.", "The remaining notes are on the crystal's structure and ground state.", "Learned potentials relaxed some other structures of this formula and put them higher, and DFT didn't calculate them, so one may still be lower."]}, "run_times": {"this_property": ["r²SCAN+rVV10 single point with independent-particle optics (12 atoms, 192 k-points, 203 bands, k·p interpolation between the k-points): 79 s on 16 vCPUs (AMD EPYC)."]}}